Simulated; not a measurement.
{"property": "core-level binding energies and their shifts (XPS)", "surface": "Ru(0001), with a quarter layer of O in hcp hollows (2×2)", "species": "WCl6 (tungsten hexachloride), after a reaction on the surface. It is split into Cl4W (bonded to the surface's O and Ru) and 2 × Cl (bonded to the surface's Ru). Within the adsorbate 2 W–Cl bonds opened. Within the slab 2 Ru–O bonds opened.", "structure_from": "r²SCAN+rVV10 in our DFT code relaxed it, after a search with a learned potential. That search was for the whole adsorbate and met this product on the way, so other products may lie lower, and the barrier to it wasn't calculated. In that functional it lies at -6.18 eV from the clean slab and the free adsorbate.", "series": ["Core levels of the products of the adsorption of compounds of W on Ru(0001), with a quarter layer of O in hcp hollows (2×2), changing the ligands", "Core levels of the products of the adsorption of WCl6 on the metals, nitrides and oxides that meet in selective deposition, changing the surface", "Core levels of the products of the adsorption of WCl6 on Ru(0001), changing how the surface is ended"], "slab": "The slab was cut from the bulk crystal, with 4 atomic layers. The lowest 2 are held at the bulk's places. Here its cell has 64 Ru, 4 O, W and 6 Cl in all, on 1.01 nm², which makes 0.99 of the added species per nm².", "definition": "A binding energy is the energy that takes one electron out of that atom's core shell, with the other electrons relaxed and the nuclei held, as in the main line of an X-ray photoelectron spectrum (XPS). It counts from the Fermi level. For a shift from a gas, the clean face's work function is added. A shift is this line less the other, so that a positive one is a higher binding energy. Its initial-state part is the change in the depth of the shell's Kohn–Sham level without a hole, and its final-state part is the rest, which is negative where the hole is better screened. Satellites, multiplets and vibrations are left out.", "method": "Plane-wave PAW DFT in VASP 6.6.1, in r²SCAN, RPBE and PBEsol, all on that one structure, with a cutoff of 450 eV, real-space projectors, Gaussian smearing of 0.15 eV, a shifted 3×3 mesh, and the Coulomb kernel cut off across the vacuum. The PAW files are Ru, O, W_sv_GW and Cl_GW. Each energy is the difference of two self-consistent total energies, with and without the hole (ΔSCF). The hole is spherical and has no spin, and the rest of the core is frozen. The runs have no spin. The electron goes to the Fermi level. Our own classical correction, for a charge and its mirror image with the calculated dipole, takes out the repulsion of the hole's periodic images. Charges are Bader's, from critic2, and count the hole's own. They're only a rough guide to a shift, since a hole makes its atom's basin swell, and the border between two atoms of one element moves easily. So a species' gain of Bader electrons overstates what the hole draws from the slab, most of all where its atom is bonded to the surface. A bond here is a distance within about 0.4 Å of the sum of two covalent radii.", "scale": "The calculation gives only differences, so each functional is made to match one measured line of each element, which no shift depends on: W 4f7/2 at 31.4 eV from the Fermi level in tungsten (as given by the X-Ray Data Booklet); Cl 2p3/2 at 207.39 eV in HCl gas (as given by Beach, 1985); Ru 3d5/2 at 280 eV from the Fermi level in ruthenium (as given by the X-Ray Data Booklet); O 1s at 539.9 eV in H2O gas (as given by Ozaki et al., 2016).", "known_errors": "Our lab check was on faces of metals, clean and with atoms or small molecules. r²SCAN missed 19 measured shifts of the substrate's own top atoms by 0.07 eV on average, or 20% of their mean size (RPBE by 0.06 eV and PBEsol by 0.06 eV), and by 0.1 at most, and had the right sign in 15 of the 15 of 0.2 eV or more. It missed 34 binding energies by 0.20 eV on average, or 0.05% (RPBE by 0.26 eV and PBEsol by 0.27 eV), and by 0.7 at most. In a change of those from one species or surface to another it missed by 0.29 eV, or 23% of the changes' mean size. That met our own marks. It had no case like this one, with such a species on this sort of substrate, so these values' errors may be larger. A transition metal's own line in a compound is less sure: r²SCAN missed 6 measured shifts of Ti, Cr, Fe and Co between gases by 0.45 eV on average, or 18% (HSE06 by 0.30 eV). The scale of W is set in a metallic crystal, and carries over to other materials less well. On such scales r²SCAN's binding energies of gases were off from measurements by -0.1 to +0.1 eV for Sn, -1.2 to -0.3 eV for Ti, -1.1 to -0.3 eV for Cr, +0.3 to +0.4 eV for Fe and +0.2 to +0.9 eV for Co (at most 0.3%), and no other element was tested. A distance between such a line and another element's has that error too, and shifts between like compounds should be surer. On the molecules by which we chose the PAW files, r²SCAN's shifts differed on average from those of all-electron PySCF, whose whole core relaxes, by 0.07 eV for W (1%; 4 molecules; 0.03 eV in the final-state part alone), 0.09 eV for Cl (3%; 7 molecules; 0.03 eV in the final-state part alone), 0.34 eV for Ru (5%; 3 molecules; 0.07 eV in the final-state part alone) and 0.03 eV for O (2%; 8 molecules; 0.05 eV in the final-state part alone). In tests on Al, Cu or Ru, a line moved by 0.02 eV on average and 0.07 at most with the holes twice as far apart, at the same coverage (6 holes, in PBEsol); by 0.01 eV on average and 0.02 at most with a finer k-mesh (6 holes, in PBEsol); by 0.04 eV on average and 0.14 at most with a cutoff of 600 eV and exact projectors (6 holes, in r²SCAN). At the top of a tall species the holes' distance moved one by 0.11 eV. No thicker slab of a metal was tested. No shift of a surface species from a free molecule was checked against measurements, and such a one also has the error of the face's vacuum level. The lines are for this coverage, and include the field of the species in the other cells. In three PBEsol tests outside metals, a quarter of the coverage moved a line by 0.14 to 0.37 eV, or 14 to 27% of the species' change to the vacuum level. A line also depends on its structure: bonds 0.02 Å shorter moved one molecule's Hf 4f by 0.22 eV.", "not_calculated": "The lines of 1 further sort of atom in or beside the species.", "substrate": {"about": "Its own lines are of a hole in a supercell of 96 atoms of the bulk crystal, at the slab's calculated lattice. The scales' crystals have lattices of their own, so even a pure metal's line can differ a little from the one that sets its scale.", "binding_energy_eV": {"Ru 3d5/2": {"r²SCAN": 279.99, "RPBE": 280.0, "PBEsol": 279.99}}, "clean_face's_work_function_eV": {"r²SCAN": 5.21, "RPBE": 5.02, "PBEsol": 5.3}, "work_function_with_the_species_in_r²SCAN_eV": 5.6}, "lines": [{"line": "W 4f7/2", "atom": "W1", "which_is": "W in Cl4W, bonded to 4 Cl, and to O and 2 Ru of the surface", "atoms_like_it_with_itself": 1, "bond_lengths_ang": {"Cl": [2.33, 2.34, 2.57, 2.75], "surface O": [1.75], "surface Ru": [2.53, 2.84]}, "height_over_the_clean_face's_outermost_heavy_atom_ang": 1.0, "binding_energy_eV": {"r²SCAN": 32.88, "RPBE": 32.76, "PBEsol": 32.72}, "shifts": [{"from": "free WCl6's W bonded to 6 Cl", "eV": {"r²SCAN": -5.08, "RPBE": -4.87, "PBEsol": -4.6}, "initial-state_part_in_r²SCAN_eV": -2.31, "final-state_part_in_r²SCAN_eV": -2.77}], "in_r²SCAN": {"bader_charge_without_and_with_the_hole_e": [1.97, 1.54], "species'_gain_of_bader_electrons_with_the_hole": 1.26, "correction_for_the_hole's_images_already_included_eV": 0.0}}, {"line": "Cl 2p3/2", "atom": "Cl2", "which_is": "Cl, bonded to 3 Ru of the surface", "atoms_like_it_with_itself": 2, "bond_lengths_ang": {"surface Ru": [2.45, 2.53, 2.55]}, "height_over_the_clean_face's_outermost_heavy_atom_ang": 0.8, "binding_energy_eV": {"r²SCAN": 198.34, "RPBE": 198.45, "PBEsol": 198.52}, "shifts": [{"from": "free WCl6's Cl bonded to W", "eV": {"r²SCAN": -2.14, "RPBE": -2.11, "PBEsol": -1.86}, "initial-state_part_in_r²SCAN_eV": 0.3, "final-state_part_in_r²SCAN_eV": -2.44}], "in_r²SCAN": {"bader_charge_without_and_with_the_hole_e": [-0.41, 0.01], "species'_gain_of_bader_electrons_with_the_hole": 0.65, "range_of_the_like_atoms'_initial-state_shifts_from_this_one_eV": [0.0, 0.16], "correction_for_the_hole's_images_already_included_eV": 0.0}}, {"line": "Cl 2p3/2", "atom": "Cl3", "which_is": "Cl in Cl4W, bonded to W, and to 2 Ru of the surface", "atoms_like_it_with_itself": 1, "bond_lengths_ang": {"W": [2.75], "surface Ru": [2.52, 2.52]}, "height_over_the_clean_face's_outermost_heavy_atom_ang": 1.0, "binding_energy_eV": {"r²SCAN": 198.43, "RPBE": 198.5, "PBEsol": 198.58}, "shifts": [{"from": "free WCl6's Cl bonded to W", "eV": {"r²SCAN": -2.05, "RPBE": -2.06, "PBEsol": -1.8}, "initial-state_part_in_r²SCAN_eV": 0.24, "final-state_part_in_r²SCAN_eV": -2.29}], "in_r²SCAN": {"bader_charge_without_and_with_the_hole_e": [-0.48, -0.01], "species'_gain_of_bader_electrons_with_the_hole": 0.71, "correction_for_the_hole's_images_already_included_eV": -0.01}}, {"line": "Cl 2p3/2", "atom": "Cl4", "which_is": "Cl in Cl4W, bonded to W, and to 2 Ru of the surface", "atoms_like_it_with_itself": 1, "bond_lengths_ang": {"W": [2.57], "surface Ru": [2.51, 2.62]}, "height_over_the_clean_face's_outermost_heavy_atom_ang": 1.0, "binding_energy_eV": {"r²SCAN": 198.92, "RPBE": 198.99, "PBEsol": 199.05}, "shifts": [{"from": "free WCl6's Cl bonded to W", "eV": {"r²SCAN": -1.56, "RPBE": -1.57, "PBEsol": -1.33}, "initial-state_part_in_r²SCAN_eV": 0.72, "final-state_part_in_r²SCAN_eV": -2.28}], "in_r²SCAN": {"bader_charge_without_and_with_the_hole_e": [-0.5, -0.02], "species'_gain_of_bader_electrons_with_the_hole": 0.68, "correction_for_the_hole's_images_already_included_eV": -0.01}}, {"line": "Cl 2p3/2", "atom": "Cl5", "which_is": "Cl in Cl4W, bonded to W, and to Ru of the surface", "atoms_like_it_with_itself": 1, "bond_lengths_ang": {"W": [2.34], "surface Ru": [2.41]}, "height_over_the_clean_face's_outermost_heavy_atom_ang": 1.3, "binding_energy_eV": {"r²SCAN": 199.06, "RPBE": 199.12, "PBEsol": 199.17}, "shifts": [{"from": "free WCl6's Cl bonded to W", "eV": {"r²SCAN": -1.42, "RPBE": -1.44, "PBEsol": -1.21}, "initial-state_part_in_r²SCAN_eV": 0.69, "final-state_part_in_r²SCAN_eV": -2.11}], "in_r²SCAN": {"bader_charge_without_and_with_the_hole_e": [-0.44, 0.01], "species'_gain_of_bader_electrons_with_the_hole": 0.76, "correction_for_the_hole's_images_already_included_eV": -0.01}}, {"line": "Cl 2p3/2", "atom": "Cl6", "which_is": "Cl in Cl4W, bonded to W", "atoms_like_it_with_itself": 1, "bond_lengths_ang": {"W": [2.33]}, "height_over_the_clean_face's_outermost_heavy_atom_ang": 3.3, "binding_energy_eV": {"r²SCAN": 197.79, "RPBE": 197.92, "PBEsol": 197.95}, "shifts": [{"from": "free WCl6's Cl bonded to W", "eV": {"r²SCAN": -2.69, "RPBE": -2.64, "PBEsol": -2.43}, "initial-state_part_in_r²SCAN_eV": -1.02, "final-state_part_in_r²SCAN_eV": -1.67}], "in_r²SCAN": {"bader_charge_without_and_with_the_hole_e": [-0.52, 0.03], "species'_gain_of_bader_electrons_with_the_hole": 0.9, "correction_for_the_hole's_images_already_included_eV": -0.11}}, {"line": "Ru 3d5/2", "atom": "Ru7", "which_is": "surface Ru bonded to 9 Ru, and to Cl and W of the species", "atoms_like_it_with_itself": 1, "bond_lengths_ang": {"Ru": "2.65 to 2.75", "species Cl": [2.41], "species W": [2.84]}, "height_over_the_clean_face's_outermost_heavy_atom_ang": -1.1, "binding_energy_eV": {"r²SCAN": 279.73, "RPBE": 279.75, "PBEsol": 279.77}, "shifts": [{"from": "the substrate's own line", "eV": {"r²SCAN": -0.27, "RPBE": -0.24, "PBEsol": -0.22}, "initial-state_part_in_r²SCAN_eV": -0.23, "final-state_part_in_r²SCAN_eV": -0.04}], "in_r²SCAN": {"bader_charge_without_and_with_the_hole_e": [0.05, -0.23], "correction_for_the_hole's_images_already_included_eV": 0.0}}, {"line": "O 1s", "atom": "O8", "which_is": "surface O bonded to Ru, and to W of the species", "atoms_like_it_with_itself": 1, "bond_lengths_ang": {"Ru": [2.12], "species W": [1.75]}, "height_over_the_clean_face's_outermost_heavy_atom_ang": 1.0, "binding_energy_eV": {"r²SCAN": 530.48, "RPBE": 530.52, "PBEsol": 530.7}, "in_r²SCAN": {"bader_charge_without_and_with_the_hole_e": [-0.86, -0.62], "correction_for_the_hole's_images_already_included_eV": 0.0}}, {"line": "Ru 3d5/2", "atom": "Ru9", "which_is": "surface Ru bonded to 9 Ru, and to Cl of the species", "atoms_like_it_with_itself": 4, "bond_lengths_ang": {"Ru": "2.55 to 2.76", "species Cl": [2.62]}, "height_over_the_clean_face's_outermost_heavy_atom_ang": -1.2, "binding_energy_eV": {"r²SCAN": 279.58, "RPBE": 279.6, "PBEsol": 279.63}, "shifts": [{"from": "the substrate's own line", "eV": {"r²SCAN": -0.42, "RPBE": -0.39, "PBEsol": -0.36}, "initial-state_part_in_r²SCAN_eV": -0.38, "final-state_part_in_r²SCAN_eV": -0.04}], "in_r²SCAN": {"bader_charge_without_and_with_the_hole_e": [0.09, -0.2], "range_of_the_like_atoms'_initial-state_shifts_from_this_one_eV": [-0.04, 0.25], "correction_for_the_hole's_images_already_included_eV": 0.0}}, {"line": "Ru 3d5/2", "atom": "Ru10", "which_is": "surface Ru bonded to 9 Ru, and to W of the species", "atoms_like_it_with_itself": 1, "bond_lengths_ang": {"Ru": "2.51 to 2.75", "species W": [2.53]}, "height_over_the_clean_face's_outermost_heavy_atom_ang": -1.3, "binding_energy_eV": {"r²SCAN": 279.82, "RPBE": 279.83, "PBEsol": 279.81}, "shifts": [{"from": "the substrate's own line", "eV": {"r²SCAN": -0.17, "RPBE": -0.17, "PBEsol": -0.18}, "initial-state_part_in_r²SCAN_eV": -0.21, "final-state_part_in_r²SCAN_eV": 0.04}], "in_r²SCAN": {"bader_charge_without_and_with_the_hole_e": [-0.07, -0.37], "correction_for_the_hole's_images_already_included_eV": 0.0}}], "agreement_of_the_functionals": {"shifts_whose_sign_they_agree_on": 9, "shifts_whose_sign_they_disagree_on": 0, "their_mean_span": "0.21 eV, or 12% of the shifts' mean size"}, "clean_face's_top_atoms'_binding_energies_in_r²SCAN_eV": ["O bonded to 3 Ru, 0.0 Å deep: 530.12", "Ru bonded to O and 9 Ru, 1.1 Å deep: 280.10", "Ru bonded to 9 Ru, 1.2 Å deep: 279.49", "Ru bonded to 12 Ru, 3.2 Å deep: 280.20"], "structure": {"about": "In Å, with z along the outward normal. The atoms with lines are numbered, and the rest of the species and the slab's nearest atoms follow.", "cell_ang": [[10.788, 0.0, 0.0], [-5.394, 9.343, 0.0], [0.0, 0.0, 21.0]], "atoms": ["W1 0.00 0.00 0.00", "Cl2 -4.55 3.94 -0.21", "Cl3 0.83 2.62 -0.03", "Cl4 2.52 -0.48 -0.06", "Cl5 -2.17 0.80 0.30", "Cl6 0.44 0.33 2.26", "Ru7 -1.83 0.61 -2.09", "O8 -0.37 -1.71 -0.08", "Ru9 3.47 0.58 -2.25", "Ru10 0.81 0.62 -2.32", "Cl 2.13 6.06 -0.23", "Ru -0.51 -1.75 -2.20", "Ru -4.56 5.31 -2.23", "Ru 2.22 7.62 -2.14", "Ru 3.51 5.36 -2.17", "Ru 0.84 5.33 -2.24", "Ru -0.52 1.42 -4.29", "Ru 2.24 -1.72 -2.22", "Ru 0.83 -0.94 -4.29", "Ru -0.44 2.95 -2.18", "Ru 2.09 2.90 -2.19", "Ru -3.28 2.94 -2.14", "Ru 3.53 -0.95 -4.29", "Ru -5.82 2.90 -2.16", "Ru 2.19 1.42 -4.34", "Ru 4.89 1.41 -4.25", "Ru -1.87 -0.93 -4.24", "Ru 4.81 -1.74 -2.22", "Ru -3.21 1.42 -4.27", "Ru -4.57 0.71 -2.22", "O -1.82 3.82 -1.08", "O -7.27 3.68 -1.12", "O -4.64 -0.85 -1.05"]}, "run_times": ["the ground state of a slab in VASP, in PBEsol and then RPBE and then r²SCAN (75 atoms): 2,293 s on 16 vCPUs (Intel Xeon).", "a core hole of a slab in VASP, in PBEsol and then RPBE and then r²SCAN, 10 runs (75 atoms): 1,393 to 2,821 s each on 16 vCPUs (AMD EPYC, Intel Xeon)."]}